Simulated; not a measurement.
{"formula": "La2Si2O7", "space_group": "P-1", "property": "refractive index and optical absorption", "method": {"name": "r²SCAN by independent particles, moved to HSE06's gap, without excitons, local fields, phonons or spin–orbit coupling", "program": "dft", "known_error": "In our tests on 54 crystals with direct gaps over 1.2 eV, it missed the refractive index measured below the gap by 3% on average, while Abbe numbers were about a quarter too high, and absorption near the edge was often only half the measured."}, "notes": ["r²SCAN misplaces the f levels of La, so the transitions from or to them are unreliable.", "The onsets share the error of HSE06's gap. In our tests on 19 crystals other than halides to which it gave over 6 eV, HSE06 missed the measured gap, mostly an edge of absorption, by 0.65 eV on average, and was usually too narrow.", "Coordinates of k are in the reciprocal axes of the conventional cell.", "The remaining notes are on the crystal's structure and ground state.", "The gap in r²SCAN is typically 20 to 30% too narrow, by our tests."], "structure": {"cell": {"a": 6.821, "b": 6.875, "c": 12.517, "alpha": 82.84, "beta": 88.3, "gamma": 88.88}, "sites": [["La", "2i", 0.0809, 0.3337, 0.1558], ["La", "2i", 0.2377, 0.7152, 0.3518], ["La", "2i", 0.3226, 0.2631, 0.8615], ["La", "2i", 0.3693, 0.8672, 0.6394], ["Si", "2i", 0.1625, 0.8141, 0.0885], ["Si", "2i", 0.1634, 0.1942, 0.4118], ["Si", "2i", 0.2268, 0.3956, 0.6068], ["Si", "2i", 0.4301, 0.7844, 0.8962], ["O", "2i", 0.0037, 0.3266, 0.9517], ["O", "2i", 0.0183, 0.8663, 0.6546], ["O", "2i", 0.0608, 0.9815, 0.15], ["O", "2i", 0.0766, 0.4155, 0.7086], ["O", "2i", 0.0926, 0.2833, 0.5242], ["O", "2i", 0.2937, 0.6384, 0.8385], ["O", "2i", 0.2974, 0.3521, 0.3363], ["O", "2i", 0.2995, 0.9035, 0.9827], ["O", "2i", 0.3035, 0.5971, 0.5423], ["O", "2i", 0.3086, 0.6699, 0.1656], ["O", "2i", 0.3072, 0.0053, 0.447], ["O", "2i", 0.3804, 0.3151, 0.045], ["O", "2i", 0.4026, 0.2505, 0.6531], ["O", "2i", 0.4885, 0.9622, 0.804]], "relaxed_in": "r²SCAN", "starting_structure": "a measured one from the Crystallography Open Database"}, "values": {"refractive_index_at_long_wavelengths": 1.79, "electronic_permittivity": 3.21, "refractive_index_at_589_nm": 1.81, "refractive_index_at_589_nm_by_polarisation": {"at 24° from b": 1.79, "at 18° from a": 1.81, "at 23° from c": 1.83}, "birefringence_at_long_wavelengths": 0.03, "birefringence_at_589_nm": 0.031, "abbe_number": 60, "onset_of_direct_absorption_at_1_per_μm_eV": 6.88, "onset_above_band_gap_eV": 0.04, "onset_of_direct_absorption_at_10_per_μm_eV": 7.15, "direct_absorption_at_589_nm_per_μm": 0, "efficiency_of_an_ideal_solar_cell_0.5_μm_thick_by_direct_absorption_percent": 0.0}, "measured": ["Measured on La2Si2O7 (phase not stated): refractive index 1.752 (at 589 nm, least principal value).", "Measured on La2Si2O7 (phase not stated): refractive index 1.762 (at 589 nm, greatest principal value)."], "ground_state": {"method": "r²SCAN", "program": "dft", "energy_above_hull_meV_per_atom": 0, "magnetic_order": "none"}, "notes_on_the_results": {"notes": ["Every transition is moved up by 1.47 eV, which makes the least direct gap 6.86 eV, as in HSE06. The band gap in HSE06 is 6.84 eV, and without phonons nothing is absorbed between the two.", "The transition across r²SCAN's least direct gap, at a point near k = (0.04, 0.14, −0.38), is weak: its Kane energy 2|p|²/m is 0.02 eV, as a mean over polarisations. That is summed over the 2 transitions within about 0.03 eV of the lowest. The first transition at that point whose mean Kane energy is 1 eV or more lies 1.45 eV higher.", "Some polarisation reaches 1 per μm at 6.87 eV, and at 6.96 eV all of them do, a spread of 0.10 eV.", "Up to 14 eV, the mean ε₂, smoothed, has a peak of 4.6 at 10.9 eV."]}, "run_times": {"this_property": ["HSE06 single point with band energies (44 atoms, 12 k-points, bands at 4 k-points): 7.3 min on 16 vCPUs (AMD EPYC).", "r²SCAN single point with independent-particle optics, 2 runs (44 atoms, 32 k-points): 23 s (1 k-point for the optics, 177 empty bands) and 39 min (223 empty bands) on 16 vCPUs.", "Together these used 12 vCPU-hours."]}}